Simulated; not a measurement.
{"film": "amorphous MgAl₂O₄", "guest": "K", "charge": "+1", "method": "Plane-wave PAW DFT in our DFT code, at Γ, in fixed periodic cells with one added atom of the guest. Many starts were proposed by a learned potential, and r²SCAN found every structure here, with a cutoff of 330 eV, coarse grids and a held total spin. Energies are single points at those structures, with a free spin and the program's search for lower electronic states, in r²SCAN, r²SCAN+rVV10 and PBEsol at 570 eV, and in HSE06 and DD-PBE0 at 510 eV. (The cutoffs are smooth, and the program's warnings quote their upper ends, 10% higher.) Another method may prefer another site, spin or path than r²SCAN's. DD-PBE0 is PBE0 with 1/ε∞ of exact exchange, here 0.36. A full shell with a wide gap was tested for a magnetic state only in r²SCAN. There is no spin–orbit coupling, and no thermal or zero-point term. A cell's highest filled and lowest empty Kohn–Sham levels are given where they lie at the guest, shifted for its images, which can put them outside the gap.", "cells": "The film is modelled by 6 periodic cells, with no surface, which were chosen from 8 for a low energy and a wide gap. First the learned potential PET-MAD-S 1.6 quenched them from the melt at a median rate of about 60 K/ps, with springs to keep hot anions from pairing. r²SCAN, in an earlier build of our DFT code, then aged each by keeping whichever of over 100 local disturbances lowered it, and r²SCAN+rVV10 relaxed it to zero stress. This record uses 2 of them.", "check_against_measurements": "This film and charge haven't been checked. In the method's main check, which it missed, singly charged ions' barriers in SiO₂ and As₂Se₃ were about a quarter too low. Six looser comparisons were from 56% too low to 31% too high, and four disputed or doubtful measurements were missed by factors of 2 to 9.", "known_errors": "Cells' barriers scatter by a median 21% of their mean. A missed chain leaves a barrier too high, and a missed site too low. Searched twice as hard from another seed, 11 barriers under 2.8 eV moved by a mean of 7% (37% at worst). Higher ones are usually too high: 11 moved by a mean of 12% (39% at worst), mostly downwards. The RPA, at r²SCAN's structures, differed from 113 full shells' barriers by a mean of 4%, and VASP's r²SCAN from 14 barriers by 1%. In cells four times as large, 9 barriers at charge +1 moved by a mean of 1.4%, and 3 other saddles weren't found again. Real films have rarer and deeper traps, and other defects, than a few small cells do.", "film_alone": {"atoms_in_a_cell": {"Al": 30, "Mg": 15, "O": 60}, "density_g_per_cm3": 3.11, "r²SCAN_permittivity_at_Γ_as_a_median_of_three_cells": {"static": 8.49, "optical": 2.79}, "gap_at_Γ_eV": {"r²SCAN": 4.29, "r²SCAN+rVV10": 4.22, "PBEsol": 3.54, "HSE06": 5.33, "DD-PBE0": 7.17}}, "definitions": "A cell's barrier is the highest top on the lowest chain of hops found that takes the guest from its lowest site to a site at least 10 Å away, and counts from the lowest site. The search, in r²SCAN, pulled the guest from the low sites in many directions, ran elastic bands between some of them, converged the saddles that mattered, and relaxed to both sides of each. The other methods were run only at the first site and r²SCAN's one or two highest tops, so they can miss their own highest. It's that atom's own barrier, with no field and no other defect. The charge is the whole cell's, and the barrier has no correction for its images. The film's strain energy is that of its atoms as they stand, with the guest taken away, over the untouched film. Its lasting change compares the last site with the first, each emptied and relaxed. Two of the film's atoms count as bonded up to 0.33 Å over their covalent radii's sum, unless both are Si, Ge, B or P and they share two or more N, O or C neighbours. A bond is listed as broken or made only if their distance also changes by over 0.5 Å, and a metal's contacts with metals, Si or Ge aren't listed.", "this_charge's_mean_energy_over_the_stablest_at_mid-gap_eV": {"r²SCAN": 0.0, "HSE06": 0.0}, "mean_barrier_eV": {"r²SCAN": 3.66, "r²SCAN+rVV10": 3.66, "PBEsol": 3.33, "HSE06": 3.56, "DD-PBE0": 3.56}, "methods_spread_percent_of_r²SCAN's": 9, "methods_agree_on_the_cells'_order": true, "rates": {"about": "log₁₀ of the rate a second of such a move, from each method's mean barrier, with an assumed prefactor of 10¹³ a second, no field, and the film and the charge unchanged. An error of 0.2 eV is 1.5 powers of ten at 400 °C.", "100 °C": {"r²SCAN": -36.4, "r²SCAN+rVV10": -36.4, "PBEsol": -32.0, "HSE06": -35.1, "DD-PBE0": -35.1, "r²SCAN's_slowest_and_fastest_cells": [-40.0, -32.9]}, "400 °C": {"r²SCAN": -14.4, "r²SCAN+rVV10": -14.4, "PBEsol": -11.9, "HSE06": -13.7, "DD-PBE0": -13.7, "r²SCAN's_slowest_and_fastest_cells": [-16.4, -12.4]}}, "by_cell": {"cell 1": {"search": "9 paths that a learned potential proposed, 213 pulls and 6 bands met 83 sites and 37 converged saddles, in 9,694 force calls, of which the last 4,690 gained little or nothing.", "barrier_eV": {"r²SCAN": 3.4, "r²SCAN+rVV10": 3.41, "PBEsol": 3.14, "HSE06": 3.3, "DD-PBE0": 3.32, "RPA on r²SCAN's orbitals, at Γ only, with a screening cutoff of 400 eV": 3.38}, "r²SCAN": {"lowest_site": {"film's_bonds_changed": {"broken": {"Al–O": 1, "Mg–O": 5}, "made": {"Al–O": 1, "Mg–O": 5}}, "neighbours_Å": "O 2.54, O 2.55, O 2.58, O 2.67, O 2.75, O 2.79, O 2.79, O 2.87", "guest's_Bader_charge_e": 0.81, "cell's_moment_μB": 0, "film's_strain_energy_eV": 2.12, "atoms_within_3.6_Å_of_the_guest_xyz": "O -2.51 0.35 0.22; O -1.11 -1.92 1.26; O 2.22 1.31 0.10; O -0.76 -1.95 -1.65; O 0.72 -0.27 2.64; O -0.39 2.52 -1.13; O 0.39 2.34 1.46; O 0.91 -0.06 -2.72; Al 1.08 2.71 -0.16; Al -2.66 -1.28 0.82; Al 0.34 -2.10 2.28; Mg 1.87 1.38 2.14; Al 0.73 -1.82 -2.49; Mg -2.09 1.83 -1.74; Mg 2.32 1.21 -2.14; Mg -0.81 -3.28 -0.19; O 3.06 -1.35 0.91; O 0.99 -3.26 0.90; O -1.95 0.26 -2.98"}, "highest_top": {"distance_from_the_lowest_site_Å": 7.3, "film's_bonds_changed_since_then": {"broken": {"Al–O": 1, "Mg–O": 6}, "made": {"Al–O": 1, "Mg–O": 8}}, "neighbours_Å": "O 2.30, O 2.32, O 2.47, O 2.54, Mg 2.69, O 2.75, O 2.98, O 3.18", "guest's_Bader_charge_e": 0.78, "cell's_moment_μB": 0, "film's_strain_energy_eV": 4.1, "atoms_within_3.6_Å_of_the_guest_xyz": "O 2.19 -0.59 -0.37; O -2.29 -0.32 -0.22; O 1.19 1.58 1.48; O -0.95 0.18 2.35; Mg -1.52 -1.05 -1.96; Al -2.30 0.66 1.29; O 0.27 -1.70 -2.14; Al 2.49 0.42 1.11; Al 1.69 -0.49 -2.37; O -0.48 -2.94 0.14; O 1.42 1.24 -2.56; O -0.66 2.66 -1.61; Al 0.13 1.42 3.04; O -2.16 2.36 1.05"}, "hops": [{"top_eV": 3.15, "neighbours_at_the_top_Å": "O 2.35, O 2.36, O 2.39, O 2.39, Mg 2.48, O 2.49, Al 2.53, O 2.63", "next_site_eV": 0.22, "neighbours_there_Å": "O 2.64, O 2.65, O 2.66, O 2.72, O 2.79, O 2.80, O 2.80, O 2.81, O 2.93, Al 2.95, Al 2.96, Mg 3.11", "guest_moves_Å": 5.1, "film's_largest_move_Å": 3.2, "lesser_sites_passed": 5}, {"top_eV": 3.0, "neighbours_at_the_top_Å": "O 2.25, O 2.39, O 2.45, O 2.65, O 2.75, O 2.81, Mg 3.23", "next_site_eV": 0.1, "neighbours_there_Å": "O 2.37, O 2.46, O 2.47, Al 2.56, O 2.73, O 2.79, O 2.79, O 2.83", "guest_moves_Å": 8.4, "film's_largest_move_Å": 1.1, "lesser_sites_passed": 8}, {"top_eV": 3.19, "neighbours_at_the_top_Å": "O 2.26, O 2.42, O 2.65, Al 2.69, O 2.78, O 2.78, Mg 2.82", "next_site_eV": 0.5, "neighbours_there_Å": "O 2.40, O 2.44, O 2.63, O 2.64, O 2.65, O 2.68, O 2.78, Mg 2.91", "guest_moves_Å": 6.5, "film's_largest_move_Å": 1.5, "lesser_sites_passed": 5}, {"top_eV": 3.4, "neighbours_at_the_top_Å": "O 2.30, O 2.32, O 2.47, O 2.54, Mg 2.69, O 2.75, O 2.98, O 3.18", "next_site_eV": 0.1, "neighbours_there_Å": "O 2.37, O 2.46, O 2.47, Al 2.56, O 2.73, O 2.79, O 2.79, O 2.83", "guest_moves_Å": 5.0, "film's_largest_move_Å": 1.5, "lesser_sites_passed": 3}, {"top_eV": 2.27, "neighbours_at_the_top_Å": "O 2.33, O 2.34, O 2.37, O 2.49, O 2.50, O 2.68", "next_site_eV": 1.01, "neighbours_there_Å": "O 2.35, O 2.40, O 2.44, O 2.47, O 2.55, O 2.72, O 3.22", "guest_moves_Å": 6.3, "film's_largest_move_Å": 1.3, "lesser_sites_passed": 3}, {"top_eV": 2.65, "neighbours_at_the_top_Å": "O 2.28, O 2.43, O 2.49, O 2.53, Al 2.67, O 2.72, O 2.94, Mg 2.96, O 3.15", "next_site_eV": 0.66, "neighbours_there_Å": "O 2.46, O 2.50, O 2.57, O 2.59, Al 2.68, O 2.75, Al 2.80, O 2.82, O 2.85, O 2.89, Mg 2.89, Al 2.92, O 2.99, O 2.99", "guest_moves_Å": 5.5, "film's_largest_move_Å": 0.5}], "film's_bonds_changed_at_the_end": {"broken": {"Al–O": 2, "Mg–O": 8}, "made": {"Al–O": 3, "Mg–O": 6}}, "lasting_change_in_the_film_eV": -1.12}}, "cell 2": {"search": "12 paths that a learned potential proposed, 380 pulls and 11 bands met 73 sites and 60 converged saddles, in 11,297 force calls, of which the last 4,714 gained little or nothing.", "barrier_eV": {"PBEsol": 3.53, "HSE06": 3.81, "DD-PBE0": 3.8}, "r²SCAN": {"lowest_site": {"film's_bonds_changed": "none", "neighbours_Å": "O 2.64, O 2.65, O 2.67, O 2.76, O 2.90, O 2.90, O 2.94, O 3.04, O 3.12, Mg 3.18", "guest's_Bader_charge_e": 0.83, "cell's_moment_μB": 0, "film's_strain_energy_eV": 0.49, "atoms_within_3.6_Å_of_the_guest_xyz": "O 0.03 1.07 2.42; O 1.62 2.09 0.08; O -1.10 0.48 -2.38; O 0.14 -2.12 -1.76; O 0.85 -2.56 1.09; O -2.61 1.27 -0.04; O 1.55 0.63 -2.42; O 2.69 -1.31 -0.54; O -2.21 -1.05 1.94; Al -1.17 -1.28 -2.60; Mg -3.11 -0.64 0.22; Mg 1.97 1.57 1.99; Al -1.22 -0.01 3.05; O -2.52 -1.62 -1.38; Al 2.44 -1.86 1.21; Al -2.43 1.43 -1.77; Mg 1.88 -1.37 -2.38; Al 0.52 -3.26 -0.50; Al 2.44 1.78 -1.49; O 3.17 -0.12 1.55"}, "highest_top": {"distance_from_the_lowest_site_Å": 5.6, "film's_bonds_changed_since_then": {"broken": {"Al–O": 1, "Mg–O": 4}, "made": {"Al–O": 2, "Mg–O": 3}}, "neighbours_Å": "O 2.29, O 2.37, O 2.39, O 2.54, O 2.58, O 2.69, Al 2.73", "guest's_Bader_charge_e": 0.76, "cell's_moment_μB": 0, "film's_strain_energy_eV": 2.76, "atoms_within_3.6_Å_of_the_guest_xyz": "O -1.02 -0.33 -2.03; O 0.49 -2.27 -0.46; O 0.47 2.27 0.61; O -2.08 -0.87 1.19; O 0.31 -0.14 2.56; O 2.57 0.47 -0.64; Al 0.06 1.56 2.25; Al -0.80 -2.06 -1.87; Mg 2.44 -1.59 -0.44; Mg -1.09 2.79 -0.67; Al 2.34 1.97 0.30; Al -1.15 -1.30 2.67; Al -2.39 0.75 -2.13; O -2.92 1.45 -0.49; Al 0.29 -3.25 0.95; O -1.64 1.72 2.48; Mg -3.15 0.79 1.43"}, "hops": [{"top_eV": 3.47, "neighbours_at_the_top_Å": "O 2.29, O 2.38, O 2.51, O 2.63, Al 2.68, O 2.70, Mg 2.70, O 2.78, O 2.89", "next_site_eV": 2.34, "neighbours_there_Å": "O 2.40, O 2.41, O 2.43, O 2.54, Mg 2.77, O 2.83, O 2.84, O 2.92, O 3.00", "guest_moves_Å": 4.6, "film's_largest_move_Å": 1.0, "lesser_sites_passed": 1}, {"top_eV": 3.53, "neighbours_at_the_top_Å": "O 2.41, O 2.43, O 2.59, O 2.65, Mg 2.76, O 2.78, O 2.93, O 3.02, O 3.28", "next_site_eV": 2.72, "neighbours_there_Å": "O 2.39, O 2.42, O 2.63, O 2.71, O 2.96, O 2.98, O 3.20", "guest_moves_Å": 1.7, "film's_largest_move_Å": 3.2}, {"top_eV": 3.27, "neighbours_at_the_top_Å": "O 2.28, O 2.40, O 2.40, O 2.50, O 2.93", "next_site_eV": 2.65, "neighbours_there_Å": "O 2.42, O 2.44, O 2.51, O 2.51, O 2.61, O 3.08, O 3.13, O 3.25", "guest_moves_Å": 2.6, "film's_largest_move_Å": 2.0, "lesser_sites_passed": 2}, {"neighbours_at_the_top_Å": "O 2.29, O 2.37, O 2.39, O 2.54, O 2.58, O 2.69, Al 2.73", "next_site_eV": 1.52, "neighbours_there_Å": "O 2.39, O 2.40, O 2.55, O 2.66, O 2.71, O 3.15, O 3.21", "guest_moves_Å": 4.0, "film's_largest_move_Å": 2.5, "lesser_sites_passed": 7}, {"top_eV": 3.5, "neighbours_at_the_top_Å": "O 2.41, O 2.51, O 2.53, O 2.57, O 2.58, O 2.65, O 2.67, Al 2.74, Mg 2.80, O 3.25", "next_site_eV": 3.05, "neighbours_there_Å": "O 2.35, O 2.53, O 2.59, O 2.69, Al 2.77, O 2.79, O 2.92, O 2.92", "guest_moves_Å": 4.1, "film's_largest_move_Å": 1.7, "lesser_sites_passed": 1}, {"top_eV": 3.84, "neighbours_at_the_top_Å": "O 2.30, O 2.37, O 2.49, O 2.62, Al 2.66, Mg 2.66, O 2.72, O 2.73, O 2.80", "next_site_eV": 0.32, "neighbours_there_Å": "O 2.63, O 2.69, O 2.69, O 2.84, O 2.85, O 2.92, O 2.99, O 3.08, O 3.24", "guest_moves_Å": 5.0, "film's_largest_move_Å": 1.7, "lesser_sites_passed": 2}], "film's_bonds_changed_at_the_end": {"broken": {"Al–O": 1, "Mg–O": 3}, "made": {"Al–O": 2, "Mg–O": 2}}, "lasting_change_in_the_film_eV": 0.32}}}, "doubts": ["Some of these results are doubtful; see the notes after them."], "notes_on_the_results": {"doubts": ["In the single step over the highest top in cell 2, one of the film's atoms moves 0.9 Å, and the guest only 0.2 Å. That may be what frees the guest, or a lower chain may avoid it."]}, "run_times": ["further relaxations at one charge, in r²SCAN at the searches' cutoff, in our DFT code, 2 runs (106 atoms): 388 to 587 s each on 8 vCPUs (AMD EPYC).", "a stretch of the search for hops, in r²SCAN at the searches' cutoff, in our DFT code, 4 runs (106 atoms): 3,550 to 4,141 s each on 16 vCPUs (AMD EPYC, AMD EPYC 9755).", "searches for saddles and their ends with a learned potential, and not DFT, 4 runs (106 atoms): 398 to 591 s each on one shared H100.", "saddles from proposed paths, in r²SCAN at the searches' cutoff, in our DFT code, 2 runs (106 atoms): 1,724 to 4,354 s each on 8 vCPUs (AMD EPYC).", "single points in r²SCAN, with the search for lower states, in our DFT code, 8 runs (105 to 106 atoms): 45 to 259 s each on 8 vCPUs (AMD EPYC, AMD EPYC 9755, Intel Xeon).", "single points in r²SCAN, then r²SCAN+rVV10, then PBEsol, with the search for lower states, in our DFT code, 5 runs (106 atoms): 40 to 94 s each on 8 vCPUs (AMD EPYC, AMD EPYC 9755, Intel Xeon).", "single points in HSE06, then DD-PBE0, with the search for lower states, in our DFT code, 5 runs (106 atoms): 14 to 25 s each on one H100.", "relaxations of the film with the guest taken out, in r²SCAN at the searches' cutoff, in our DFT code, 2 runs (105 atoms): 112 to 173 s each on 4 vCPUs (AMD EPYC).", "single point with r²SCAN, then the RPA, in our DFT code, 2 runs (106 atoms): 28 to 32 s each on one H100."]}